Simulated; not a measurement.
{"formula": "Co3Ge", "space_group": "Fm-3m", "property": "magnetic ground state among collinear orders", "method": {"name": "r²SCAN", "program": "dft", "known_error": "On metals of V to Ni other than oxides and halides in our tests, it told rightly whether a magnet has a net moment or is an antiferromagnet in 82 of 96, made strong magnets' net moments 14% too large on average, and gave moments to 13 of 22 that have no magnetic order. Its competing phases and elements may have used one too. Put on one zero, their energies agreed within 0.13 meV per atom in nine of ten, but about one magnetic run in fifty ended in another state."}, "notes": ["The moments are spins alone, and a site's is that within a sphere whose radius is about 0.4 of its atom's shortest bond.", "A label such as Co1 counts that element's sites, in the structure's order.", "Moments that are too large can reverse the polarisation's sign, as they do in iron.", "r²SCAN puts the magnetic metals Cr, Fe and Co too low in energy beside many of their compounds, so one that has been made can seem unstable, most of all where that element is among its competing phases.", "In our tests r²SCAN made most magnetic metals' net moments too large, a few by over half. A weak moment can be several times too large, and even a large one may not be real."], "caution": "Some of these results are doubtful; see the notes after them.", "structure": {"cell": {"a": 5.652}, "sites": [["Co", "4a", 0, 0, 0], ["Co", "8c", 0.25, 0.25, 0.25], ["Ge", "4b", 0.5, 0.5, 0.5]], "relaxed_in": "r²SCAN", "starting_structure": "a calculated one from the Alexandria database"}, "values": {"magnetic_order": "ferromagnetic", "kind_of_order_is_decided_in_this_method": true, "net_moment_μB_per_formula_unit": 4.44, "magnetisation_T": 1.15, "site_moments_μB": {"Co1": 1.85, "Co2": 1.45}, "spin_polarisation_at_fermi_level_percent": -54, "list_of_orders": [{"order": "parallel spins", "energy_meV_per_magnetic_atom": 0}, {"order": "spins opposed in 1/4 of the Co1–Co2 pairs at 2.46 Å, half of the Co2–Co2 pairs at 2.83 Å and none at 2.85 Å", "energy_meV_per_magnetic_atom": 104}, {"order": "spins opposed in 1/4 of the Co1–Co2 pairs at 2.46 Å, half of the Co2–Co2 pairs at 2.83 Å and half at 2.85 Å", "energy_meV_per_magnetic_atom": 118}]}, "ground_state": {"method": "r²SCAN", "program": "dft", "energy_above_hull_meV_per_atom": 34}, "notes_on_the_results": {"notes": ["By their coarse meshes of k-points, the list's energies can be several meV off.", "The polarisation is averaged over about 0.1 eV, and is negative since it favours the minority spin.", "The crystal's relaxation moved far from the starting structure.", "The crystal's relaxation began in space group I4/mmm with 4 atoms in the primitive cell, and ended within 0.03 Å of the higher symmetry of space group Fm-3m.", "Learned potentials relaxed some other structures of this formula and put them higher, and DFT didn't calculate them, so one may still be lower.", "This is the lowest state found from 23 collinear starts. The list's distances and energies, per Co, are from rougher runs with fewer k-points, on one structure close to the final one. With the two compared states relaxed and with the full k-points, the best other state of this shape lies 114 meV per Co higher. An order that turns over less often, as with two layers up and two down, lies closer to parallel spins, at +81 meV per Co with the full k-points, but isn't counted as the best other state. The list leaves out further states, from +165 up."]}}